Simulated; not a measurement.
{"step": "IrCl(CO)3* + SiH3* → Ir(CO)3* + SiH3Cl*", "face": "IrSi(011)", "about": "Part of a network of reactions for the thermal atomic layer deposition of IrSi on itself. The slab was cut from the crystal at rev-vdW-DF2's lattice (a = 5.556, b = 3.295, c = 6.265 Å), and is 7.4 Å thick, with its lowest 50% of atoms held and Si outermost. In rev-vdW-DF2 it had the lowest surface energy, by only 1 to 3%, of 38 endings of 9 low-index faces that aren't polar, each in its smallest cell, at chemical potentials midway between those of the film's equilibria with its two neighbouring solids. In rev-vdW-DF2's tests of this slab with Cl, CO and an adatom, a finer k-mesh than the energies' moved an energy of adsorption by up to 0.03 eV (1.6%), and more held layers by 0.07 eV (4.1%), where the percentages are of those energies' mean size.", "method": "Plane-wave PAW DFT in our DFT code. rev-vdW-DF2 made the structures and vibrations, from starts that learned potentials proposed, and r²SCAN+rVV10, optB88-vdW and RPBE are single points on those structures. optB88-vdW is close kin to rev-vdW-DF2, so their agreement shows little, and RPBE has no dispersion, so it binds large fragments too weakly. A star marks what is adsorbed. Each fragment is alone in its cell on a clean face, where a film that grows is crowded and rough. Energies are electronic, with no zero-point energy unless they say so. The slab is Ir48Si48, with its lowest 48 atoms held, in a cell of 1.57 nm² by 25 Å, with a dipole correction. Its k-mesh is 2×2 shifted for structures and 2×2 shifted for energies, which are extrapolated from a Gaussian smearing of 0.2 eV. Each energy had a search for lower electronic states. rev-vdW-DF2's also tested for a magnet, and the other methods have spin only where it found one. Wavenumbers are with the slab held still, so by the reduced mass the stretch of a bond to one of its atoms is too low, by up to about half where that atom is much the lighter. Reactants and products are each at their lowest found, and apart, from runs that aren't among those timed here. For a metal complex that any cycle doses, a whole silane, H2, O2, O3 and N2O, that is only among the forms in which it lands from the gas. Atoms count as bonded within 1.22 times the sum of their covalent radii plus 0.1 Å, and hollows of different stacking aren't told apart.", "search": "The learned potential PET-MAD began 36 scans and 80 guesses with the bonds half made, and refined the lowest, which it also tried at 24 other places. Another learned potential climbed from 32 copies of the lowest tops. DFT tried 1 of the lowest paths, and a lower one may exist. Moves between sites and conformers are taken to be faster than the step. One calculator jumped between all these structures, which is the likely cause of any warning on its trajectory's energy.", "known_errors": ["Against 15 barriers of small molecules on Ru, Rh, Ir and NiAl, derived from measurements (three are those of functionals that match molecular beams, one of them RPBE), the mean absolute error was 0.41 eV (46% of the mean size) in rev-vdW-DF2, 0.50 (55%) in r²SCAN+rVV10, 0.35 (39%) in optB88-vdW and 0.16 (18%) in RPBE. On average rev-vdW-DF2 put the 7 from the gas 0.56 eV (77%) too low, the 5 splittings on the surface 0.29 eV (31%) too low and the 3 recombinations 0.28 eV (22%) too high. In rev-vdW-DF2, 29 differences between them of over 0.2 eV (0.87 on average) were 58% off, and 86% had the right sign. So rev-vdW-DF2 missed our pass mark (0.2 eV and 25%, with differences under 50% off and 85% right in sign). RPBE met it. Trends between faces are barely tested. No measured case had a halogen, a precursor or a large ligand, or was on Mo or a silicide.", "In all 26 whole reactions that were checked against tabulated enthalpies (of metal halides, carbonyls and RuO₄), all four methods put the way from the gaseous precursor to the film too far uphill, by a mean 1.6 to 1.9 eV a molecule (47% to 57% of the mean size). Their spread doesn't show this error, and how it's shared among the steps is unknown.", "A random 162 steps were searched again on PET-MAD alone, about three times as hard and from another seed. In rev-vdW-DF2 its top was over 0.1 eV lower (about 14% of a typical barrier) in 24, and that much higher in 11. Only 10 of the lower ones were converged saddles that lead to the products, and those were at most 0.5 eV lower.", "As a test of the program alone, VASP made r²SCAN+rVV10 single points on the same structures for 1099 steps of smaller fragments without spin. Its barriers differed from our DFT code's by a mean 0.004 eV (0.6% of their mean size), and by at most 0.03."], "outcome": "On the lowest proposed path DFT couldn't converge this step's saddle, so the barrier is only an estimate, which may be too high or too low. The top is no stationary point: DFT relaxed it with its reacting coordinates held where PET-MAD's path was highest, and with springs on any other bond within the adsorbate that was about to part. ", "reaction_energy_eV": {"rev-vdW-DF2": 0.76, "r²SCAN+rVV10": 0.92, "optB88-vdW": 0.77, "RPBE": 0.76, "range": "0.16 eV, 20% of their mean size (0.16 eV without RPBE)", "signs": "agree"}, "in_rev-vdW-DF2": {"apart": {"IrCl(CO)3*": "Ir to 2 Ir and 1 Si; C to 1 Ir; Cl to 1 Si", "SiH3*": "Si to 2 Ir; H to 1 Ir", "Ir(CO)3*": "Ir to 4 Ir and 2 Si; C to 1 Ir (×2); O to 1 Si", "SiH3Cl*": "no bond to the slab"}, "at_the_top": {"bonds_to_the_slab_Å": {"Ir1–Ir(s)": [2.81, 2.94], "C2–Ir(s)": [1.98], "C2–Si(s)": [2.23], "O3–Si(s)": [1.81], "Cl8–Si(s)": [2.21], "Si9–Ir(s)": [2.37, 2.44], "H12–Ir(s)": [1.69]}, "own_bonds_Å": {"Ir1–C2": 1.87, "C2–O3": 1.28, "Ir1–C4": 1.89, "C4–O5": 1.16, "Ir1–C6": 1.92, "C6–O7": 1.15, "Si9–H10": 1.5, "Si9–H11": 1.49, "Si9–H12": 1.77}, "bader_charge_e": -0.62, "bader_charges_e": {"Ir1": 0.51, "C2": 0.51, "O3": -1.27, "C4": 0.97, "O5": -1.09, "C6": 0.94, "O7": -1.09, "Cl8": -0.68, "Si9": 2.14}, "work_function_eV": {"clean": 4.95, "with_it": 5.09}, "d_band_centre_of_the_bonded_atoms_when_clean_eV": -2.11, "largest_move_of_a_slab_atom_Å": 0.3, "wavenumbers_cm-1": "16 38 49 60 65 71 82 90 93 111 166 174 248 301 324 362 396 403 431 449 457 490 499 507 521 524 643 813 935 1006 1366 1746 1982 2010 2089 2130", "structure_Å": "Ir1 0.00 0.00 1.94; C2 -1.75 -0.14 1.29; O3 -2.84 -0.65 1.74; C4 0.16 -1.67 2.80; O5 0.16 -2.62 3.45; C6 -0.20 1.40 3.23; O7 -0.40 2.14 4.09; Cl8 3.00 -0.04 2.45; Si9 6.36 -0.61 1.36; H10 6.16 -1.74 2.32; H11 6.72 0.58 2.19; H12 4.71 -1.05 0.89; Ir(s) -1.47 0.49 -0.57; Ir(s) 0.60 -1.43 -0.41; Si(s) -3.53 -0.72 0.06; Si(s) 2.57 -0.22 0.29; Ir(s) 7.45 -1.06 -0.69; Ir(s) 4.85 -0.07 -0.47"}}, "notes": ["SiH3Cl* is taken as it lands from the gas, with no full bond from its Si to the slab. A form with one may be much lower, and may be the one in which it lands on another face.", "Past the top further bonds part, to give Ir(CO)3* + SiHCl* + 2 H*, so the path doesn't end at the equation's products, and any backward rate follows only from detailed balance."], "run_times": ["a search for a fragment's poses with the learned potential PET-MAD (104 atoms): 1,069 s on 16 vCPUs (AMD EPYC).", "a search for a step's saddles with the learned potential PET-MAD (108 atoms): 3,584 s on 16 vCPUs (AMD EPYC).", "rev-vdW-DF2 search for a saddle and its ends in our DFT code, with the learned potential PET-MAD choosing the steps (108 atoms): 5,341 s on 16 vCPUs (AMD EPYC).", "rev-vdW-DF2 relaxation of a slab in our DFT code (96 atoms): 55 s on 16 vCPUs (AMD EPYC).", "rev-vdW-DF2 single point on a slab in our DFT code, with a search for lower electronic states, 3 runs (96 to 108 atoms): 29 to 266 s each on 16 vCPUs (AMD EPYC).", "r²SCAN+rVV10 single point on a slab in our DFT code, with a search for lower electronic states, 2 runs (96 to 108 atoms): 116 to 486 s each on 16 vCPUs (AMD EPYC, Intel Xeon).", "optB88-vdW single point on a slab in our DFT code, with a search for lower electronic states, 2 runs (96 to 108 atoms): 31 to 70 s each on 16 vCPUs (AMD EPYC).", "RPBE single point on a slab in our DFT code, with a search for lower electronic states, 2 runs (96 to 108 atoms): 21 to 36 s each on 16 vCPUs (AMD EPYC).", "searches for saddles and their ends with a learned potential, and not DFT (108 atoms): 32 s on one shared H100.", "rev-vdW-DF2 force constants of an adsorbate by finite differences in our DFT code, 2 runs (108 atoms): 920 to 2,022 s each on 16 vCPUs (AMD EPYC, Intel Xeon)."]}